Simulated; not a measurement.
{"formula": "Ag3VO4", "space_group": "Pmn2_1", "property": "Bader charges", "method": {"name": "r²SCAN, with Bader's analysis of the density", "program": "our DFT code", "known_error": "In our tests on over 100 crystals, our DFT code's and VASP's mean charges of an element differed by 0.01 e in the median, and by about 0.3 e at most, in perchlorates, where our DFT code's match a calculation with all the electrons."}, "notes": ["A Bader charge is not an oxidation state: in a salt it's usually smaller, and in an alloy it also counts how the atoms share the space.", "Our own script averages the atoms' charges, and gives any maximum of the density on a bond between two like atoms of a non-metal or metalloid to those atoms.", "The remaining notes are on the crystal's structure and ground state.", "r²SCAN puts Cu's and Ag's filled d levels too high, so such a compound's gap is typically 0.8 to 1.5 eV too narrow, and can close."], "caution": "The crystal's structure or ground state is in some doubt; see the notes after the results.", "structure": {"cell": {"a": 6.806, "b": 5.548, "c": 6.217}, "sites": [["Ag", "2a", 0, 0.3188, 0], ["Ag", "4b", 0.2084, 0.7983, -0.0068], ["V", "2a", 0, 0.6734, 0.4461], ["O", "2a", 0, 0.3769, 0.3603], ["O", "2a", 0, 0.678, 0.7192], ["O", "4b", 0.2101, 0.8174, 0.3522]], "relaxed_in": "r²SCAN", "starting_structure": "a calculated one from the Open Quantum Materials Database"}, "values": {"mean_charges_e": {"Ag": 0.67, "V": 2.21, "O": -1.06}, "mean_basin_volumes_Å3": {"Ag": 18.6, "V": 7.4, "O": 13.6}}, "ground_state": {"method": "r²SCAN", "program": "our DFT code", "energy_above_hull_meV_per_atom": 21, "magnetic_order": "none"}, "notes_on_the_results": {"notes": ["The remaining notes are on the crystal's structure and ground state.", "The crystal's relaxation moved far from the starting structure.", "The crystal lies 21 meV per atom above another structure of this formula, a measured one (COD 4001677) in space group C2/c."]}, "run_times": {"this_property": ["Our DFT code, r²SCAN single point with Bader charges (16 atoms, 160 k-points): 45 s on 4 vCPUs (AMD EPYC)."]}}